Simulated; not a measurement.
{"formula": "BiKrF7", "space_group": "P2_1/c", "property": "orbital make-up of the electronic states", "method": {"name": "r²SCAN+rVV10, with Löwdin's projections of the states", "program": "our DFT code", "known_error": "In our tests on 61 crystals, our DFT code and VASP agreed within 0.05 eV on a centre and 1 point on a share nine times in ten, but another choice of orbitals often changes a share by 10 to 60% of itself, and typically moves a centre by 0.1 eV, or by 0.3 for an early metal's d and 0.7 for a metal's p."}, "notes": ["Our DFT code projects the states on free atoms' orbitals, made orthogonal by Löwdin's method, and our own script averages over energy, so counts and shares are approximate.", "A shell's centre is the mean energy of the middle 80% of its filled states, over all its element's atoms, and its marks are the means around their 10% and 90% points. Its count includes its share of the bonds, so a formally empty shell has one too.", "What a shell has below the lowest energy that is counted, as in the 2s bands of N, O and F, is left out, so its count can be short.", "Energies are from the valence-band top, and states are counted down to −12 eV, or −17 for Bi 6s. A shell may have gaps between its marks, so its centre is a mean and needn't be a level. Weight in a distant band can pull a mark far out, and the centre too.", "The shares of the highest filled and the lowest empty state are means over any states that are degenerate with them. Those within 0.3 eV can differ, since a flatter band nearby can outweigh that state.", "The rest of the states lies in shells that aren't named, such as most elements' outer s, or in no orbital, as between the atoms.", "These states are calculated without spin–orbit coupling, which would split Bi 6p.", "The remaining notes are on the crystal's structure and ground state.", "In a crystal of molecules, the gap in r²SCAN+rVV10 was typically 35 to 45% narrower than by G₀W₀ in our tests."], "structure": {"cell": {"a": 5.161, "b": 10.608, "c": 10.76, "beta": 96}, "sites": [["Bi", "4e", 0.097, 0.009, 0.2622], ["Kr", "4e", 0.4837, 0.7312, 0.9784], ["F", "4e", 0.0092, 0.6401, 0.1217], ["F", "4e", 0.0926, 0.5822, 0.3907], ["F", "4e", 0.1899, 0.103, 0.6963], ["F", "4e", 0.2555, 0.6359, 0.6826], ["F", "4e", 0.3038, 0.5611, 0.9335], ["F", "4e", 0.3528, 0.1221, 0.9781], ["F", "4e", 0.4176, 0.1105, 0.2482]], "relaxed_in": "r²SCAN+rVV10", "starting_structure": "a measured one from the Crystallography Open Database"}, "values": {"filled_shells": {"Bi 6s": {"electrons_per_atom": 0.9, "centre_eV": -7.6, "lower_mark_eV": -7.6, "upper_mark_eV": -7.0}, "Bi 6p": {"electrons_per_atom": 0.8, "centre_eV": -2.91, "lower_mark_eV": -3.6, "upper_mark_eV": -1.6}, "Kr 4p": {"electrons_per_atom": 4.8, "centre_eV": -2.86, "lower_mark_eV": -5.8, "upper_mark_eV": -0.2}, "F 2p": {"electrons_per_atom": 5.5, "centre_eV": -1.26, "lower_mark_eV": -3.7, "upper_mark_eV": -0.3}}, "shares_within_0.3_eV_of_the_valence_band_top_percent": {"F 2p": 84, "Kr 4p": 15, "the rest": 1}, "shares_within_0.3_eV_of_the_conduction_band_bottom_percent": {"F 2p": 47, "Kr 4p": 35, "Bi 6s": 12, "Bi 6p": 1, "the rest": 4}, "shares_of_the_highest_filled_state_percent": {"F 2p": 87, "Kr 4p": 12}, "shares_of_the_lowest_empty_state_percent": {"F 2p": 48, "Kr 4p": 35, "Bi 6s": 13, "the rest": 5}}, "ground_state": {"method": "r²SCAN+rVV10", "program": "our DFT code", "energy_above_hull_meV_per_atom": 0, "magnetic_order": "none"}, "notes_on_the_results": {"notes": ["The remaining notes are on the crystal's structure and ground state.", "Its volume ends 5% smaller than in the measured structure from which it began. The calculation leaves out thermal and zero-point expansion."]}, "run_times": {"this_property": ["Our DFT code, r²SCAN+rVV10 single point with density of states (36 atoms, 45 k-points, 396-point k-mesh for the density of states): 2.8 min on 16 vCPUs (Intel Xeon)."]}}